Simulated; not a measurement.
{"film": "amorphous GeSe₂", "guest": "Al", "method": "Plane-wave PAW DFT in our DFT code, at Γ, in fixed periodic cells with one added atom of the guest. Many starts were proposed by a learned potential, and r²SCAN found every structure here, with a cutoff of 330 eV, coarse grids and a held total spin. Energies are single points at those structures, with a free spin and the program's search for lower electronic states, in r²SCAN, r²SCAN+rVV10 and PBEsol at 570 eV, and in HSE06 and DD-PBE0 at 510 eV. (The cutoffs are smooth, and the program's warnings quote their upper ends, 10% higher.) Another method may prefer another site, spin or path than r²SCAN's. DD-PBE0 is PBE0 with 1/ε∞ of exact exchange, here 0.18. A full shell with a wide gap was tested for a magnetic state only in r²SCAN. There is no spin–orbit coupling, and no thermal or zero-point term. A cell's highest filled and lowest empty Kohn–Sham levels are given where they lie at the guest, shifted for its images, which can put them outside the gap.", "cells": "The film is modelled by 6 periodic cells, with no surface, which were chosen from 10 for a low energy and a wide gap. First a learned NEP potential quenched them from the melt at a median rate of about 0.5 K/ps under 0.3 GPa, and the learned PET-MAD-S 1.6 annealed those. r²SCAN, in an earlier build of our DFT code, then aged each by keeping whichever of over 100 local disturbances lowered it, and r²SCAN+rVV10 relaxed it to zero stress. This record uses 3 of them. ", "check_against_measurements": "We found no measured energy of solution or charge level to check these against. In As₂Se₃, cells with Cu, Ag or Au are stablest at −1 at mid-gap, while tracers of all three drift as about +1 in the real glass. In HSE06, +1 lies under 0.1 eV higher (4% of the gap or less). The guest's Bader charge is nearly the same at both, so the glass holds the two further electrons. Ten ions' bonds in silica, two silicate glasses and As₂Se₃ were a mean of 3.7% from those in X-ray absorption, and mostly too long, which missed our mark of 3%. The measured ions have compensating charges nearby, which these lack, and six are in a glass of another composition.", "known_errors": "Cells scatter by a median 0.14 eV, and in 10 trials another seed's first search moved the stablest energy by a mean of 0.15 eV (each about 6% of a typical one), and at worst by 0.65 eV. In cells four times as large, 9 energies at charge +1 moved by a mean of 0.02 eV (about 1%), 16 at +2 by 0.10 eV (2%), and 10 at higher charges by 0.25 eV (5%), and at worst by 0.53 eV. About a tenth of charged sites have a potential that is centred away from the guest, and can be further off. VASP's r²SCAN, at the same structures, differed from 21 energies of solution by a mean of 0.04 eV (1.5%). A search twice as hard found a site over 0.1 eV lower for 16 of 81 charges, and ended that much higher for 3. Real films have rarer and deeper sites, and other defects, than a few small cells do, and their density may differ.", "film_alone": {"atoms_in_a_cell": {"Ge": 34, "Se": 68}, "density_g_per_cm3": 4.15, "r²SCAN_permittivity_at_Γ_as_a_median_of_three_cells": {"static": 7.86, "optical": 5.7}, "flaws_summed_over_these_cells": {"Ge with 2 bonds": 5, "Ge with 3 bonds": 3, "Se with 3 bonds": 4, "Se with 1 bonds": 1}}, "definitions": "An energy of solution is that of moving one atom from its own crystal (fcc Al, relaxed in each semilocal method on a dense mesh), or from the vacuum, to the lowest site found in a cell. Any electrons go to or from the middle of that method's gap. A real contact sets another Fermi level, and each eV higher adds the charge × 1 eV, so a negative energy needn't mean that the metal dissolves. A charge is the whole cell's, and needn't be the guest's oxidation state. Its images are corrected by Kumagai and Oba's scheme. Charges from 0 to +3 were tried. A learned potential relaxed over 100 starts in a cell, in its voids and its bonds, and at each charge r²SCAN relaxed the lowest few and some others. The guest replaces no atom, so a slow reaction with the film could end lower. A charge has values only if r²SCAN leaves no loose electron, hole or spin in the film in at least half of the cells, though the film's own bonds may take up or give a pair of electrons. A level under 0 or over the gap lies in a band. Two of the film's atoms count as bonded up to 0.33 Å over their covalent radii's sum, unless both are Si, Ge, B or P and they share two or more N, O or C neighbours. A bond is listed as broken or made only if their distance also changes by over 0.5 Å, and a metal's contacts with metals, Si or Ge aren't listed.", "stablest_charge_at_mid-gap": {"r²SCAN": "+1", "r²SCAN+rVV10": "+1", "PBEsol": "+1", "HSE06": "+1", "DD-PBE0": "+1"}, "its_mean_energy_of_solution_eV": {"from_its_crystal": {"r²SCAN": -1.68, "r²SCAN+rVV10": -1.74, "PBEsol": -1.64}, "from_the_free_atom": {"r²SCAN": -5.26, "r²SCAN+rVV10": -5.48, "PBEsol": -5.45, "HSE06": -5.11, "DD-PBE0": -5.07}}, "references'_moments_μB": {"the_free_atom": 1.0}, "methods_agree_on": {"the_stablest_charge": true, "the_sign_from_its_crystal": true, "the_sign_from_the_free_atom": true}, "by_charge": {"+1": {"mean_from_its_crystal_eV": {"r²SCAN": -1.68, "r²SCAN+rVV10": -1.74, "PBEsol": -1.64}, "mean_from_the_free_atom_eV": {"r²SCAN": -5.26, "r²SCAN+rVV10": -5.48, "PBEsol": -5.45, "HSE06": -5.11, "DD-PBE0": -5.07}, "r²SCAN_lowest_sites": {"cell 1": {"from_its_crystal_eV": -1.54, "charge_correction_in_that_eV": 0.17, "film's_bonds_changed": {"broken": {"Ge–Se": 3}, "made": {"Ge–Ge": 1, "Ge–Se": 2}}, "neighbours_Å": "Se 2.36, Se 2.39, Se 2.41, Se 2.56", "guest's_Bader_charge_e": 2.22, "cell's_moment_μB": 0, "atoms_within_3.6_Å_of_the_guest_xyz": "Se 1.35 -0.26 -1.92; Se 1.07 -0.06 2.13; Se -2.14 -1.09 -0.08; Se -0.98 2.35 -0.27; Ge -2.59 0.81 -1.36"}, "cell 2": {"from_its_crystal_eV": -1.26, "charge_correction_in_that_eV": 0.15, "film's_bonds_changed": {"broken": {"Ge–Se": 2}, "made": {"Ge–Se": 1}}, "neighbours_Å": "Se 2.34, Se 2.34, Se 2.41, Se 2.45", "guest's_Bader_charge_e": 2.24, "cell's_moment_μB": 0, "atoms_within_3.6_Å_of_the_guest_xyz": "Se -0.95 1.92 -0.95; Se -1.00 -2.11 -0.08; Se 2.30 -0.49 -0.52; Se 0.58 0.93 2.19; Ge 2.56 -0.78 2.11; Ge -2.18 -1.94 1.93"}, "cell 3": {"from_its_crystal_eV": -2.23, "charge_correction_in_that_eV": 0.16, "film's_bonds_changed": {"broken": {"Se–Se": 1}}, "neighbours_Å": "Se 2.38, Se 2.38, Se 2.38, Se 2.56", "guest's_Bader_charge_e": 2.23, "cell's_moment_μB": 0, "atoms_within_3.6_Å_of_the_guest_xyz": "Se 1.72 1.59 -0.42; Se -1.05 0.05 2.14; Se -1.69 -0.30 -1.66; Se 1.33 -2.10 -0.61; Ge -0.78 -2.43 -1.78; Ge -1.71 2.27 1.88; Ge 3.10 0.78 1.26"}}}, "+3": {"mean_from_its_crystal_eV": {"r²SCAN": 0.5, "r²SCAN+rVV10": 0.43, "PBEsol": 0.27}, "mean_from_the_free_atom_eV": {"r²SCAN": -3.09, "r²SCAN+rVV10": -3.31, "PBEsol": -3.53, "HSE06": -3.01, "DD-PBE0": -2.97}, "r²SCAN_lowest_sites": {"cell 1": {"from_its_crystal_eV": 0.49, "charge_correction_in_that_eV": 1.35, "film's_bonds_changed": {"broken": {"Ge–Se": 1}}, "neighbours_Å": "Se 2.36, Se 2.39, Se 2.44, Se 2.50", "guest's_Bader_charge_e": 2.23, "cell's_moment_μB": 0, "atoms_within_3.6_Å_of_the_guest_xyz": "Se 0.24 -1.66 -1.67; Se -2.12 0.09 1.10; Se 1.88 -0.62 1.43; Se 0.74 2.16 -1.02; Ge 1.96 -2.45 -0.26"}, "cell 2": {"from_its_crystal_eV": 0.67, "charge_correction_in_that_eV": 0.93, "film's_bonds_changed": {"broken": {"Se–Se": 1}, "made": {"Ge–Se": 1}}, "neighbours_Å": "Se 2.31, Se 2.34, Se 2.48, Se 2.51", "guest's_Bader_charge_e": 2.23, "cell's_moment_μB": 0, "atoms_within_3.6_Å_of_the_guest_xyz": "Se -0.18 2.23 -0.57; Se 1.93 -0.89 0.99; Se -1.72 -0.63 1.67; Se -0.44 -1.55 -1.92; Ge 0.40 -1.49 2.65; Ge 1.83 2.44 -1.70"}, "cell 3": {"from_its_crystal_eV": 0.33, "charge_correction_in_that_eV": 1.38, "film's_bonds_changed": {"broken": {"Ge–Se": 1}, "made": {"Ge–Se": 1}}, "neighbours_Å": "Se 2.35, Se 2.43, Se 2.44, Se 2.46, Ge 2.92", "guest's_Bader_charge_e": 2.23, "cell's_moment_μB": 0, "atoms_within_3.6_Å_of_the_guest_xyz": "Se 0.77 1.84 -1.24; Se 0.48 -1.96 -1.35; Se 1.18 0.25 2.12; Se -2.37 -0.02 0.68; Ge 2.48 1.50 0.33; Se -3.15 -0.37 -1.55"}}}}, "charges_with_no_value": {"0": "In r²SCAN a hole lies in the film, or in a new bond between its anions, in most or all of the cells.", "+2": "In r²SCAN a hole lies in the film, or in a new bond between its anions, in most or all of the cells."}, "doubts": ["Some of these results are doubtful; see the notes after them."], "notes_on_the_results": {"doubts": ["The search found the cell lower at mid-gap at charge 0, which has no value.", "At charge +1 in cell 1, the guest binds to or undoes a flaw of the cell's own (Ge with 2 bonds, Se with 3 bonds), which may hold some of the charge, and may be rarer in a real film.", "At charge +1 in cell 3, the guest binds to or undoes a flaw of the cell's own (Se with 1 bonds), which may hold some of the charge, and may be rarer in a real film.", "At charge +3 in cell 1, the guest binds to or undoes a flaw of the cell's own (Ge with 2 bonds, Se with 3 bonds), which may hold some of the charge, and may be rarer in a real film.", "At charge +3 in cell 2, the guest binds to or undoes a flaw of the cell's own (Ge with 3 bonds), which may hold some of the charge, and may be rarer in a real film.", "At charge +3 in cell 3, the guest binds to or undoes a flaw of the cell's own (Se with 1 bonds, Se with 3 bonds), which may hold some of the charge, and may be rarer in a real film."]}, "run_times": ["the guest's starting places, by geometry alone, 3 runs: 9 s each on 4 vCPUs (AMD EPYC).", "relaxations with a learned potential, and not DFT, 24 runs (103 atoms): 4 to 38 s each on one shared H100.", "relaxations at each charge, in r²SCAN at the searches' cutoff, in our DFT code, 3 runs (103 atoms): 70 to 92 s each on one H100.", "single points in r²SCAN, then r²SCAN+rVV10, then PBEsol, with the search for lower states, in our DFT code, 9 runs (102 to 103 atoms): 239 to 711 s each on 8 vCPUs (AMD EPYC, AMD EPYC 9755, Intel Xeon).", "single points in HSE06, then DD-PBE0, with the search for lower states, in our DFT code, 3 runs (102 atoms): 45 to 49 s each on one H200.", "relaxations at each charge, in r²SCAN at the searches' cutoff, in our DFT code, 2 runs (103 atoms): 309 to 389 s each on 4 vCPUs (AMD EPYC 9755).", "single points in HSE06, then DD-PBE0, with the search for lower states, in our DFT code, 6 runs (103 atoms): 22 to 52 s each on one H100.", "relaxations of the film with the guest taken out, in r²SCAN at the searches' cutoff, in our DFT code, 3 runs (102 atoms): 477 to 648 s each on 4 vCPUs (AMD EPYC 9755, Intel Xeon).", "single points in r²SCAN, with the search for lower states, in our DFT code, 3 runs (102 atoms): 101 to 245 s each on 8 vCPUs (AMD EPYC, AMD EPYC 9755).", "the free atom in r²SCAN, in our DFT code (1 atoms): 227 s on 8 vCPUs (AMD EPYC).", "the free atom in r²SCAN+rVV10, in our DFT code (1 atoms): 298 s on 8 vCPUs (AMD EPYC).", "the free atom in PBEsol, in our DFT code (1 atoms): 52 s on 8 vCPUs (AMD EPYC).", "the free atom in HSE06, in our DFT code (1 atoms): 107 s on 8 vCPUs (AMD EPYC).", "the free atom in DD-PBE0, in our DFT code (1 atoms): 135 s on 8 vCPUs (AMD EPYC).", "the guest's own crystal, relaxed in r²SCAN, in our DFT code (1 atoms): 9 s on 8 vCPUs (AMD EPYC).", "the guest's own crystal, relaxed in r²SCAN+rVV10, in our DFT code (1 atoms): 8 s on 8 vCPUs (AMD EPYC).", "the guest's own crystal, relaxed in PBEsol, in our DFT code (1 atoms): 6 s on 8 vCPUs (AMD EPYC)."]}